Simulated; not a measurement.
{"formula": "Sr3Ce3NpN8", "space_group": "R-3m", "property": "band gap", "method": {"name": "HSE06, without phonons or spin–orbit coupling", "program": "dft", "known_error": "We have no test on such magnets, and in our tests on four magnetic dioxides of actinides HSE06 missed the measured gap by 0.3 eV on average."}, "notes": ["Whether the gap is direct is judged in the zone of the magnetic cell, which is twice as large as the crystal's primitive cell and folds its bands.", "Spin–orbit coupling, which is left out, splits a partly filled f shell, and may change this gap markedly.", "The remaining notes are on the crystal's structure and ground state.", "A partly filled 5f shell has several states in r²SCAN, and a calculation can end in one that is up to 0.1 eV per atom above the lowest, with another gap and another ranking of the magnetic orders.", "The ground state's moments on neptunium are the spins alone, without the orbital moments that spin–orbit coupling brings. The real moments on neptunium, and their order, may be quite different, or they may vanish.", "r²SCAN puts the filled 5f levels of neptunium too high and the empty ones too low, so the real gap may be much wider than r²SCAN's.", "r²SCAN can choose the wrong magnetic order, or give one to a crystal that really has none."], "structure": {"cell": {"a": 7.157, "c": 17.935}, "sites": [["Sr", "9d", 0.5, 0, 0.5], ["Ce", "9e", 0.5, 0, 0], ["Np", "3a", 0, 0, 0], ["N", "6c", 0, 0, 0.2642], ["N", "18h", 0.151, 0.849, 0.0615]], "relaxed_in": "r²SCAN", "starting_structure": "a calculated one from the Alexandria database"}, "values": {"band_gap_eV": 2.36, "gap_type": "indirect", "least_direct_gap_eV": 2.42, "band_gap_with_spin_orbit_eV": null}, "ground_state": {"method": "r²SCAN", "program": "dft", "energy_above_hull_meV_per_atom": 7, "band_gap_eV": 0.95, "band_gap_with_spin_orbit_eV": 0.8, "magnetic_order": "antiferromagnetic"}, "notes_on_the_results": {"notes": ["HSE06 with spin–orbit coupling isn't set up here for magnets. The change that the coupling makes in r²SCAN would leave a gap of 2.21 eV, but what it does to this partly filled shell there needn't hold in HSE06.", "The remaining notes are on the crystal's structure and ground state.", "The spins lie 7.2 Å or more apart and hardly couple, so they would be paramagnetic at all but the lowest temperatures."]}, "run_times": {"this_property": ["HSE06 single point with band energies (30 atoms, 18 k-points, bands at 6 k-points, spin-polarised): 11 min on 16 vCPUs (AMD EPYC).", "HSE06 single point with band energies (30 atoms, 18 k-points, bands at 6 k-points, spin-polarised): 11 min on 32 vCPUs (Intel Xeon).", "PBEsol+U single point, 2 runs (30 atoms, 4 k-points, spin-polarised): 66 to 95 s each on 4 vCPUs (Intel Xeon).", "PBEsol+U search for the lowest filling of the orbitals (30 atoms, 4 k-points, spin-polarised, light settings): 69 s on 4 vCPUs (Intel Xeon).", "Together these used 9.2 vCPU-hours."]}}